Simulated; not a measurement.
{"formula": "Li2Pt3B", "space_group": "P4_332", "property": "sound speeds, the Debye temperature, and rough estimates of the thermal conductivity", "method": {"name": "Christoffel's equation for sound, starting from the crystal as relaxed in LAK", "program": "VASP 6.6.1", "in_general": "The elastic constants, from strained cells in the ground state's own method, give the speeds and the Debye temperature. Cahill's model gives the conductivity of a glass, and Slack's formula a rough one for the crystal, with no scattering calculated and the anharmonicity guessed from Poisson's ratio. In our test on 51 measured crystals, with r²SCAN's elastic constants, Slack's was typically off by a factor of 2.6, either way. The ground state's own program gives the stresses. Our own scripts fit the elastic constants to them, and apply the published formulas."}, "values": {"longitudinal_sound_speed_of_a_polycrystal_in_km/s": null, "shear_sound_speed_of_a_polycrystal_in_km/s": null, "Debye_mean_of_the_sound_speeds_in_km/s": null, "highest_sound_speed_in_any_direction_in_km/s": null, "lowest_sound_speed_in_any_direction_in_km/s": null, "acoustic_impedance_of_a_polycrystal_in_MRayl": null, "Debye_temperature_from_the_elastic_constants_in_K": null, "least_lattice_thermal_conductivity_at_300_K_by_Cahill's_model_in_W/(m_K)": null, "lattice_thermal_conductivity_at_300_K_by_Slack's_formula_in_W/(m_K)": null}, "structure": {"cell": {"a": 6.867}, "sites": [["Li", "8c", 0.4443, 0.4443, 0.4443], ["Pt", "12d", 0.125, 0.6894, 0.5606], ["B", "4a", 0.125, 0.125, 0.125]], "relaxed_in": "LAK", "starting_structure": "a measured one from the Crystallography Open Database"}, "notes_on_the_results": {"notes": ["Sound, from the elastic constants by VASP's LAK: not settled. Two cells with opposite strains lie on average 5.09 meV per atom lower than they would if their stress were linear in the strain, so the stresses give no reliable elastic constants. That happens where a strain of that size tips the atoms towards another arrangement."]}, "run_times": {"this_calculation": ["The learned potential PET-OMat, finite-difference Hessian to precondition DFT's relaxation, 3 runs (24 atoms): 10 to 16 s each on 4 vCPUs, summing to 41 s.", "VASP, LAK relaxation in a fixed cell for the elastic constants, 2 runs (24 atoms, 9×9×9 k-mesh): 2.3 h (17 steps) and 2.8 h (23 steps) on 32 vCPUs (Intel Xeon).", "VASP, LAK relaxation in a fixed cell for the elastic constants (24 atoms, 9×9×9 k-mesh, 6 steps): 40 min on 16 vCPUs (AMD EPYC).", "VASP, LAK single point for the elastic constants (24 atoms, 9×9×9 k-mesh): 8.3 min on 16 vCPUs (AMD EPYC).", "Together these used 177 vCPU-hours."]}}